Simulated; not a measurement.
{"formula": "Pr3Mn4Sn4", "space_group": "Immm", "property": "electric field gradients and quadrupole couplings", "method": {"name": "r²SCAN", "program": "our DFT code", "known_error": "In our tests on 74 crystals, none a known magnet or with a U, 83 quadrupole couplings lay typically 10% from the measured ones, but small ones can be far off, and in four salts with nearly degenerate d orbitals Fe's Mössbauer splittings were mostly 1.6 to 3 times too large."}, "notes": ["The gradients are for atoms at rest. Vzz is the tensor's principal value of largest size. A coupling is the size of eQVzz/h, for the isotope's tabulated quadrupole moment Q (Stone, IAEA, INDC(NDS)-0833, 2021). A site's number counts its element's sites in the structure's order.", "Spin–orbit coupling is left out, which can move the gradients at and beside Sn. In our tests it moved some heavy elements' by next to nothing, and Bi's in Bi₂Se₃ by over half.", "The gradients are those of the magnetic state, whose order, uneven filling of the orbitals or slight distortion can give a site a gradient or an asymmetry that the structure's symmetry forbids. Where it makes a site's atoms differ, the largest is given. An NQR line leaves out the hyperfine field of that order, which would split it.", "In our tests on five metals of lanthanides with 4f in the core, each relaxed in both codes, our DFT code's and VASP's gradients at atoms other than the lanthanide and Pt differed by up to a quarter, and small ones and their asymmetries by more.", "Any hyperfine field from the 4f moments of Pr is left out.", "The remaining notes are on the crystal's structure and ground state.", "Pr is calculated as trivalent, with its 4f electrons held in the core, so their moment and levels are left out. Its PAW file is pslibrary's, regenerated with an added f projector that was set by agreement with VASP.", "The ground state's values with spin–orbit coupling are our DFT code's without it, plus the changes that VASP finds in r²SCAN, since our DFT code can't add it with our PAW files that hold 4f electrons in the core.", "r²SCAN can give a metal moments that are too large, or that the real one lacks, and can choose the wrong order.", "r²SCAN's large moments on Mn made several metals' volumes over 5% too large in our tests."], "caution": "Some of these results are doubtful; see the notes after them.", "values": {"sites": {"Pr1": {"Vzz_1e21_V_per_m2": null}, "Pr2": {"Vzz_1e21_V_per_m2": null}, "Mn": {"Vzz_1e21_V_per_m2": -2.9, "asymmetry": 0.38, "Vzz_axis": "at 46° to its shortest bond (to Sn)", "isotope": "55Mn", "quadrupole_coupling_size_MHz": 23.1, "highest_NQR_line_MHz": 6.76}, "Sn1": {"Vzz_1e21_V_per_m2": 14.2, "asymmetry": 0.05}, "Sn2": {"Vzz_1e21_V_per_m2": 6.29, "asymmetry": 0.42}}}, "structure": {"cell": {"a": 4.642, "b": 7.534, "c": 15.182}, "sites": [["Pr", "2a", 0, 0, 0], ["Pr", "4j", 0.5, 0, 0.3742], ["Mn", "8l", 0, 0.3137, 0.3266], ["Sn", "4h", 0, 0.196, 0.5], ["Sn", "4i", 0, 0, 0.2177]], "relaxed_in": "r²SCAN", "starting_structure": "a calculated one from the Materials Project"}, "ground_state": {"method": "r²SCAN", "program": "our DFT code", "energy_above_hull_meV_per_atom": 0, "magnetic_order_without_4f_moments": "antiferromagnetic"}, "notes_on_the_results": {"notes": ["In 10²¹ V/m², Vzz comes out as +0.2 (asymmetry 0.12) at Pr1 and +7.76 (asymmetry 0.03) at Pr2. That isn't given as a value, since the 4f electrons are frozen as a round shell, which leaves out their own gradient.", "By Löwdin's projections, Mn's d orbitals hold 5.52 electrons, and dxy + dx²−y² − (dxz + dyz)/2 − dz² is −0.10, with z along the axis of Vzz. These counts move charge from anions to cations, so they compare only between sites with like neighbours, and to about 0.03 electron. A positive imbalance makes Vzz more positive, but uneven p orbitals, which aren't counted, often outweigh it.", "At Sn1 and Sn2, a coarser mesh of k-points may change the gradient by up to a quarter, or by 0.04 × 10²¹ V/m² where it is small."]}, "run_times": {"this_property": ["Our DFT code, r²SCAN single point with electric field gradients, 2 runs (11 atoms, spin-polarised): 62 s (432 k-points) and 96 s (960 k-points) on 16 vCPUs (AMD EPYC).", "Our DFT code, r²SCAN single point (11 atoms, 432 k-points, spin-polarised): 65 s on 16 vCPUs (AMD EPYC).", "Together these used 59 vCPU-minutes."]}}